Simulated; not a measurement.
{"formula": "Ni2HfAl", "space_group": "Fm-3m", "property": "relaxed structure and ground state", "method": {"name": "r²SCANh", "program": "dft", "in_general": "The crystal is relaxed with density functional theory in a plane-wave PAW code, using r²SCANh, a hybrid of r²SCAN with a tenth of exact exchange, with spin. DFT starts from a learned potential's guess (PET-MAD or PET-OMat) where that lies near the starting structure, and from the starting structure too where the guess goes far. A few collinear magnetic orders are tried wherever a moment survives, and the relaxation keeps the starting symmetry unless such an order lowers it. All this is at 0 K, for perfectly ordered crystals, without zero-point energy, spin–orbit coupling, a Hubbard U or long-range dispersion forces. Here r²SCAN relaxes each crystal first and searches its magnetic orders. r²SCANh then relaxes it again on a coarser k-mesh, and its energy is corrected to the usual mesh by the change that r²SCAN shows between the two. That leaves an error of about 2 meV per atom in an insulator, and up to 20 in a metal. Where both functionals give a crystal no moments and a gap of over 0.15 eV, and r²SCAN shows that the coarser mesh displaces its structure, that is corrected in the same way.", "caveats": ["Elemental Ni's magnetic order and energy are in doubt, since its d orbitals have several states. In our tests in HSE06, a ferromagnet of lower symmetry lay 0.05 eV per atom below the cubic one that was compared."]}, "notes": ["r²SCANh began from r²SCAN's result, and ran on a coarser k-mesh. Its energy is corrected to the usual mesh by the change that r²SCAN shows between the two, which in a metal leaves it uncertain by 5 to 20 meV per atom.", "Elemental Ni's magnetic order and energy are in doubt, since its d orbitals have several states. In our tests in HSE06, a ferromagnet of lower symmetry lay 0.05 eV per atom below the cubic one that was compared."], "structure": {"cell": {"a": 6.033}, "sites": [["Ni", "8c", 0.25, 0.25, 0.25], ["Hf", "4a", 0, 0, 0], ["Al", "4b", 0.5, 0.5, 0.5]], "relaxed_in": "r²SCANh", "starting_structure": "a calculated one from the Materials Project", "before_relaxation": {"space_group": "Fm-3m", "cell": {"a": 6.03}, "sites": [["Ni", "8c", 0.25, 0.25, 0.25], ["Hf", "4a", 0, 0, 0], ["Al", "4b", 0.5, 0.5, 0.5]]}}, "values": {"volume_Å3_per_atom": 13.72, "density_g_per_cm3": 9.77, "formation_energy_eV_per_atom": -0.645, "band_gap_eV": 0.0, "magnetic_order": "none"}, "notes_on_the_results": {"notes": ["Relaxed Ni₂HfAl: space group Fm-3m, 4 atoms in the primitive cell, 13.72 Å³ per atom, 9.77 g/cm³", "Neighbours: Ni has 4 Hf at 2.61 Å, 4 Al at 2.61 Å and 6 Ni at 3.02 Å. Hf has 8 Ni at 2.61 Å and 6 Al at 3.02 Å. Al has 8 Ni at 2.61 Å and 6 Hf at 3.02 Å.", "Formation energy: −0.645 eV per atom, from ferromagnetic fcc Ni (space group Fm-3m), hcp Hf (space group P6_3/mmc) and fcc Al (space group Fm-3m).", "Magnetism: no moments. No lower state with moments came from a search in r²SCAN, or from a start with high spins in r²SCANh.", "r²SCAN had relaxed the crystal to 13.79 Å³ per atom.", "Band gap (r²SCANh): none, so it is a metal."]}, "run_times": {"this_calculation": ["r²SCAN single point, 17 runs: from 3 s (4 atoms, 6×6×6 k-mesh, spin-polarised) to 17 s (8 atoms, 256 k-points, spin-polarised, light settings) on 4 vCPUs, summing to 1.9 min.", "r²SCAN relaxation, 2 runs (4 atoms): 4 s (9×9×9 k-mesh, 3 steps) and 7 s (16×16×16 k-mesh, 4 steps) on 4 vCPUs.", "r²SCANh single point, 3 runs (4 atoms, 432 k-points): from 16 s to 75 s (spin-polarised) on 16 vCPUs (AMD EPYC), summing to 2.6 min.", "r²SCANh relaxation (4 atoms, 432 k-points, 4 steps): 2.4 min on 16 vCPUs (AMD EPYC).", "Together these used 88 vCPU-minutes."]}}